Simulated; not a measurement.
{"series": "H replaced by X (5.1 per nm², or 3/4 for each (1×1) cell of the unreconstructed face), on Si(100)-(2×1), with one H on each dimer atom", "what_changes": "the halogen X", "about": "These values are gathered from the members' own records, and the series may have further members that aren't given here. A pair of members is compared in the methods that have both. The methods disagree on it if two put it in opposite orders, each by more than any stated margin, and it's otherwise too close to tell if one is within that margin. Signs are counted likewise. A percentage is null where the mean size is within the margin. Agreement between methods doesn't show that they're right.", "quantities": [{"quantity": "the mean energy of H(surface) + HX(g) → X(surface) + H₂(g), in eV", "methods_and_checks": ["r²SCAN+rVV10, on the lowest structures that a search on learned potentials and DFT's relaxations found. A mean or a change counts from the starting surface. RPBE, rev-vdW-DF2 and HSE06 are single points on the r²SCAN+rVV10 structures and lattice, and of those only rev-vdW-DF2 has dispersion. The cell keeps the untreated lattice, so a modified layer can be strained. Energies have no zero-point, thermal or spin–orbit terms, and none is a barrier. Against measurements, r²SCAN+rVV10 overbound atoms on metals by a mean 12% of their bonds (28% for halogens), where RPBE erred by 5%, and its shifts of levels were off by 38%. Both missed our marks. No binding energy was checked on a semiconductor."], "members": [{"member": "F", "note": "The added atoms lie on the surface, and break none of its back bonds.", "r²SCAN+rVV10": -0.99, "RPBE": -0.82, "rev-vdW-DF2": -0.95, "HSE06": -0.8}, {"member": "Cl", "note": "The added atoms lie on the surface, and break none of its back bonds.", "r²SCAN+rVV10": -0.82, "RPBE": -0.6, "rev-vdW-DF2": -0.82, "HSE06": -0.62}, {"member": "Br", "note": "The added atoms lie on the surface, and break none of its back bonds.", "r²SCAN+rVV10": -0.89, "RPBE": -0.61, "rev-vdW-DF2": -0.88, "HSE06": -0.66}, {"member": "I", "note": "The added atoms lie on the surface, and break none of its back bonds.", "r²SCAN+rVV10": -0.89, "RPBE": -0.54, "rev-vdW-DF2": -0.89, "HSE06": -0.62}], "agreement": {"margin": 0.03, "all methods": {"on_each_member's_sign": {"agree": 4, "disagree": 0}, "on_each_pair's_order": {"agree": 3, "disagree": 1, "too_close_to_tell": 2}}, "RPBE against r²SCAN+rVV10": {"on_each_member's_sign": {"agree": 4, "disagree": 0}, "on_each_pair's_order": {"agree": 3, "disagree": 1, "too_close_to_tell": 2}, "mean_difference": 0.255, "mean_absolute_difference_as_percent_of_the_mean_size": 28.4, "mean_absolute_difference_in_changes_between_members_as_percent_of_their_mean_size": 117.6}, "rev-vdW-DF2 against r²SCAN+rVV10": {"on_each_member's_sign": {"agree": 4, "disagree": 0}, "on_each_pair's_order": {"agree": 5, "disagree": 0, "too_close_to_tell": 1}, "mean_difference": 0.0125, "mean_absolute_difference_as_percent_of_the_mean_size": 1.4, "mean_absolute_difference_in_changes_between_members_as_percent_of_their_mean_size": 25.5}, "HSE06 against r²SCAN+rVV10": {"on_each_member's_sign": {"agree": 4, "disagree": 0}, "on_each_pair's_order": {"agree": 4, "disagree": 0, "too_close_to_tell": 2}, "mean_difference": 0.222, "mean_absolute_difference_as_percent_of_the_mean_size": 24.8, "mean_absolute_difference_in_changes_between_members_as_percent_of_their_mean_size": 52.9}}}, {"quantity": "the rise of the vacuum level over the slab's inside, in eV", "methods_and_checks": ["r²SCAN+rVV10, on the lowest structures that a search on learned potentials and DFT's relaxations found. A mean or a change counts from the starting surface. RPBE, rev-vdW-DF2 and HSE06 are single points on the r²SCAN+rVV10 structures and lattice, and of those only rev-vdW-DF2 has dispersion. The cell keeps the untreated lattice, so a modified layer can be strained. Energies have no zero-point, thermal or spin–orbit terms, and none is a barrier. Against measurements, r²SCAN+rVV10 overbound atoms on metals by a mean 12% of their bonds (28% for halogens), where RPBE erred by 5%, and its shifts of levels were off by 38%. Both missed our marks. No binding energy was checked on a semiconductor."], "members": [{"member": "F", "r²SCAN+rVV10": 1.19, "RPBE": 1.12, "rev-vdW-DF2": 1.15, "HSE06": 1.28}, {"member": "Cl", "r²SCAN+rVV10": 0.9, "RPBE": 0.85, "rev-vdW-DF2": 0.86, "HSE06": 0.97}, {"member": "Br", "r²SCAN+rVV10": 0.75, "RPBE": 0.66, "rev-vdW-DF2": 0.68, "HSE06": 0.81}, {"member": "I", "r²SCAN+rVV10": 0.53, "RPBE": 0.44, "rev-vdW-DF2": 0.46, "HSE06": 0.58}], "agreement": {"margin": 0.03, "all methods": {"on_each_member's_sign": {"agree": 4, "disagree": 0}, "on_each_pair's_order": {"agree": 6, "disagree": 0}}, "RPBE against r²SCAN+rVV10": {"on_each_member's_sign": {"agree": 4, "disagree": 0}, "on_each_pair's_order": {"agree": 6, "disagree": 0}, "mean_difference": -0.075, "mean_absolute_difference_as_percent_of_the_mean_size": 8.9, "mean_absolute_difference_in_changes_between_members_as_percent_of_their_mean_size": 6.6}, "rev-vdW-DF2 against r²SCAN+rVV10": {"on_each_member's_sign": {"agree": 4, "disagree": 0}, "on_each_pair's_order": {"agree": 6, "disagree": 0}, "mean_difference": -0.055, "mean_absolute_difference_as_percent_of_the_mean_size": 6.5, "mean_absolute_difference_in_changes_between_members_as_percent_of_their_mean_size": 5.6}, "HSE06 against r²SCAN+rVV10": {"on_each_member's_sign": {"agree": 4, "disagree": 0}, "on_each_pair's_order": {"agree": 6, "disagree": 0}, "mean_difference": 0.0675, "mean_absolute_difference_as_percent_of_the_mean_size": 8.0, "mean_absolute_difference_in_changes_between_members_as_percent_of_their_mean_size": 6.1}}}, {"quantity": "the energy to take off SiX(g), in eV", "methods_and_checks": ["r²SCAN+rVV10. Each value is one local removal from the lowest structure that a search found, with ligands from within 5 Å. What stays behind was only relaxed, so a value is an upper bound, and can jump by several eV between members with the atom that was within reach and how well its hole heals. All the methods share those structures, so their agreement doesn't make such a jump a trend in etching. None has been checked against a measurement. RPBE, rev-vdW-DF2 and HSE06 are single points on the r²SCAN+rVV10 structures and lattice, and of those only rev-vdW-DF2 has dispersion. The cell keeps the untreated lattice, so a modified layer can be strained. Energies have no zero-point, thermal or spin–orbit terms, and none is a barrier."], "members": [{"member": "F", "note": "Bonds cut: 3 Si–Si. It had 1 of its 1 ligand already.", "r²SCAN+rVV10": 6.1, "RPBE": 5.14, "rev-vdW-DF2": 5.57, "HSE06": 6.01}, {"member": "Cl", "note": "Bonds cut: 3 Si–Si. It had 1 of its 1 ligand already.", "r²SCAN+rVV10": 6.18, "RPBE": 5.1, "rev-vdW-DF2": 5.7, "HSE06": 6.0}, {"member": "Br", "note": "Bonds cut: 3 Si–Si, 1 Si–H and 1 Si–Br. It had none of its 1 ligand, and took 1 from other atoms.", "r²SCAN+rVV10": 6.14, "RPBE": 4.94, "rev-vdW-DF2": 5.67, "HSE06": 5.92}, {"member": "I", "note": "Bonds cut: 3 Si–Si. It had 1 of its 1 ligand already.", "r²SCAN+rVV10": 6.11, "RPBE": 4.73, "rev-vdW-DF2": 5.64, "HSE06": 5.8}], "agreement": {"margin": 0.03, "all methods": {"on_each_member's_sign": {"agree": 4, "disagree": 0}, "on_each_pair's_order": {"agree": 1, "disagree": 3, "too_close_to_tell": 2}}, "RPBE against r²SCAN+rVV10": {"on_each_member's_sign": {"agree": 4, "disagree": 0}, "on_each_pair's_order": {"agree": 2, "disagree": 2, "too_close_to_tell": 2}, "mean_difference": -1.15, "mean_absolute_difference_as_percent_of_the_mean_size": 18.8, "mean_absolute_difference_in_changes_between_members_as_percent_of_their_mean_size": 511.1}, "rev-vdW-DF2 against r²SCAN+rVV10": {"on_each_member's_sign": {"agree": 4, "disagree": 0}, "on_each_pair's_order": {"agree": 3, "disagree": 0, "too_close_to_tell": 3}, "mean_difference": -0.487, "mean_absolute_difference_as_percent_of_the_mean_size": 7.9, "mean_absolute_difference_in_changes_between_members_as_percent_of_their_mean_size": 70.4}, "HSE06 against r²SCAN+rVV10": {"on_each_member's_sign": {"agree": 4, "disagree": 0}, "on_each_pair's_order": {"agree": 2, "disagree": 1, "too_close_to_tell": 3}, "mean_difference": -0.2, "mean_absolute_difference_as_percent_of_the_mean_size": 3.3, "mean_absolute_difference_in_changes_between_members_as_percent_of_their_mean_size": 259.3}}}, {"quantity": "the energy to take off SiX₂(g), in eV", "methods_and_checks": ["r²SCAN+rVV10. Each value is one local removal from the lowest structure that a search found, with ligands from within 5 Å. What stays behind was only relaxed, so a value is an upper bound, and can jump by several eV between members with the atom that was within reach and how well its hole heals. All the methods share those structures, so their agreement doesn't make such a jump a trend in etching. None has been checked against a measurement. RPBE, rev-vdW-DF2 and HSE06 are single points on the r²SCAN+rVV10 structures and lattice, and of those only rev-vdW-DF2 has dispersion. The cell keeps the untreated lattice, so a modified layer can be strained. Energies have no zero-point, thermal or spin–orbit terms, and none is a barrier."], "members": [{"member": "F", "note": "Bonds cut: 3 Si–Si and 1 Si–F. It had 1 of its 2 ligands, and took 1 from other atoms.", "r²SCAN+rVV10": 4.97, "RPBE": 3.77, "rev-vdW-DF2": 4.18, "HSE06": 4.73}, {"member": "Cl", "note": "Bonds cut: 3 Si–Si and 1 Si–Cl. It had 1 of its 2 ligands, and took 1 from other atoms.", "r²SCAN+rVV10": 5.64, "RPBE": 4.14, "rev-vdW-DF2": 4.89, "HSE06": 5.24}, {"member": "Br", "note": "Bonds cut: 3 Si–Si and 1 Si–Br. It had 1 of its 2 ligands, and took 1 from other atoms.", "r²SCAN+rVV10": 5.74, "RPBE": 4.03, "rev-vdW-DF2": 4.97, "HSE06": 5.25}, {"member": "I", "note": "Bonds cut: 3 Si–Si and 1 Si–I. It had 1 of its 2 ligands, and took 1 from other atoms.", "r²SCAN+rVV10": 5.82, "RPBE": 3.86, "rev-vdW-DF2": 5.06, "HSE06": 5.21}], "agreement": {"margin": 0.03, "all methods": {"on_each_member's_sign": {"agree": 4, "disagree": 0}, "on_each_pair's_order": {"agree": 3, "disagree": 3}}, "RPBE against r²SCAN+rVV10": {"on_each_member's_sign": {"agree": 4, "disagree": 0}, "on_each_pair's_order": {"agree": 3, "disagree": 3}, "mean_difference": -1.59, "mean_absolute_difference_as_percent_of_the_mean_size": 28.7, "mean_absolute_difference_in_changes_between_members_as_percent_of_their_mean_size": 94.0}, "rev-vdW-DF2 against r²SCAN+rVV10": {"on_each_member's_sign": {"agree": 4, "disagree": 0}, "on_each_pair's_order": {"agree": 6, "disagree": 0}, "mean_difference": -0.768, "mean_absolute_difference_as_percent_of_the_mean_size": 13.8, "mean_absolute_difference_in_changes_between_members_as_percent_of_their_mean_size": 4.9}, "HSE06 against r²SCAN+rVV10": {"on_each_member's_sign": {"agree": 4, "disagree": 0}, "on_each_pair's_order": {"agree": 3, "disagree": 1, "too_close_to_tell": 2}, "mean_difference": -0.435, "mean_absolute_difference_as_percent_of_the_mean_size": 7.8, "mean_absolute_difference_in_changes_between_members_as_percent_of_their_mean_size": 45.3}}}, {"quantity": "the energy to take off SiX₄(g), in eV", "methods_and_checks": ["r²SCAN+rVV10. Each value is one local removal from the lowest structure that a search found, with ligands from within 5 Å. What stays behind was only relaxed, so a value is an upper bound, and can jump by several eV between members with the atom that was within reach and how well its hole heals. All the methods share those structures, so their agreement doesn't make such a jump a trend in etching. None has been checked against a measurement. RPBE, rev-vdW-DF2 and HSE06 are single points on the r²SCAN+rVV10 structures and lattice, and of those only rev-vdW-DF2 has dispersion. The cell keeps the untreated lattice, so a modified layer can be strained. Energies have no zero-point, thermal or spin–orbit terms, and none is a barrier."], "members": [{"member": "F", "note": "Bonds cut: 3 Si–Si and 3 Si–F. It had 1 of its 4 ligands, and took 3 from other atoms.", "r²SCAN+rVV10": 4.48, "RPBE": 3.61, "rev-vdW-DF2": 4.02, "HSE06": 4.33}, {"member": "Cl", "note": "Bonds cut: 3 Si–Si and 3 Si–Cl. It had 1 of its 4 ligands, and took 3 from other atoms.", "r²SCAN+rVV10": 5.98, "RPBE": 4.5, "rev-vdW-DF2": 5.47, "HSE06": 5.53}, {"member": "Br", "note": "Bonds cut: 3 Si–Si and 3 Si–Br. It had 1 of its 4 ligands, and took 3 from other atoms.", "r²SCAN+rVV10": 6.41, "RPBE": 4.6, "rev-vdW-DF2": 5.84, "HSE06": 5.8}, {"member": "I", "note": "Bonds cut: 3 Si–Si and 3 Si–I. It had 1 of its 4 ligands, and took 3 from other atoms.", "r²SCAN+rVV10": 6.99, "RPBE": 4.78, "rev-vdW-DF2": 6.42, "HSE06": 6.16}], "agreement": {"margin": 0.03, "all methods": {"on_each_member's_sign": {"agree": 4, "disagree": 0}, "on_each_pair's_order": {"agree": 6, "disagree": 0}}, "RPBE against r²SCAN+rVV10": {"on_each_member's_sign": {"agree": 4, "disagree": 0}, "on_each_pair's_order": {"agree": 6, "disagree": 0}, "mean_difference": -1.59, "mean_absolute_difference_as_percent_of_the_mean_size": 26.7, "mean_absolute_difference_in_changes_between_members_as_percent_of_their_mean_size": 54.6}, "rev-vdW-DF2 against r²SCAN+rVV10": {"on_each_member's_sign": {"agree": 4, "disagree": 0}, "on_each_pair's_order": {"agree": 6, "disagree": 0}, "mean_difference": -0.528, "mean_absolute_difference_as_percent_of_the_mean_size": 8.8, "mean_absolute_difference_in_changes_between_members_as_percent_of_their_mean_size": 4.9}, "HSE06 against r²SCAN+rVV10": {"on_each_member's_sign": {"agree": 4, "disagree": 0}, "on_each_pair's_order": {"agree": 6, "disagree": 0}, "mean_difference": -0.51, "mean_absolute_difference_as_percent_of_the_mean_size": 8.5, "mean_absolute_difference_in_changes_between_members_as_percent_of_their_mean_size": 27.6}}}]}